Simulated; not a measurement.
{"material": "amorphous Zr₄₅Si₂₉Ti₂₀Mo₆", "family": "amorphous metals", "design": {"base": "Zr", "second": "Ti", "second_percent": 20, "third": "Mo", "third_percent": 6, "fourth": "Si", "fourth_percent": 29}, "nominal_atomic_percent": {"Mo": 6.0, "Si": 29.0, "Ti": 20.0, "Zr": 45.0}, "method": "One cell of this glass, which learned potentials quenched from the melt and DFT then relaxed. One cell's values scatter about the glass's. So fast a quench leaves more disorder than a real glass has, and the composition may really crystallise or unmix. VASP then calculated the cells in r²SCAN at one k-point, without spin. A cell counts as relaxed if no force is over 0.15 eV/Å. For the moduli, our DFT code relaxed the atoms of this cell further, to a tolerance of 0.01 eV/Å, in r²SCAN at one k-point, at VASP's volume and with spin treated as in VASP. Atoms moved by up to 0.76 Å, so the moduli are of a slightly different structure from the other values'. Our DFT code then relaxed the atoms again under each of six strains, at ±1%. A cell gives no moduli if an atom then moves by over 0.15 Å. One k-point is coarse for a metal, so a finer mesh could move the moduli either way. The moduli are Voigt's averages, an upper bound. Neighbours are counted within the mean of their solid-angle shells, and their means are over the atoms. The mean bond length averages each kind of bond's median. The formation energy is from the elements' crystals and molecules, whose runs had their own cutoff and k-meshes, with no correction.", "check_against_measurements": {"summary": "Against measurements on amorphous metals, this method's mean error, and its root-mean-square error in a change, were: density 3% high and 9% (31 cases); Young's modulus 9% low and 17% (58 cases, and 2 with no value). Over amorphous materials of all sorts, they were 1% high and 2% for 50 bond lengths, and 1% high and 13% for 53 coordination numbers. No formation energy or thermal conductivity was compared. Magnetisations were compared almost only for alloys rich in Fe, Co and Ni. The spins start parallel, so a dilute alloy can keep a moment here and really be no ferromagnet, as Co₄₅Y₅₅ did, with 0.12 T. Moduli for which DFT relaxed the atoms under strain, as here, weren't compared with measurements. In those that were, a learned potential proposed how the atoms shift, which relaxes them less fully, and so gives stiffer values. So this record's method is probably further below measured moduli, on average, than that comparison shows.", "properties": {"density": {"bar": "missed, with an error in a change of 9%, against a bar of 5.5% and 80% for predicting no change", "least_change_taken_as_resolved": "10%"}, "Young's modulus": {"bar": "unchecked", "least_change_taken_as_resolved": "22%"}}}, "atoms_in_the_cell": {"Mo": 6, "Si": 29, "Ti": 20, "Zr": 45}, "density_g_per_cm3": 5.718, "youngs_modulus_gpa": 114.879, "mean_coordination": 11.92, "mean_bond_length_angstrom": 2.991, "formation_energy_ev_per_atom": -0.446, "bulk_modulus_gpa": 121.715, "shear_modulus_gpa": 42.779, "failures": [], "structure_from_the_learned_potential": {"cubic_cell_side_angstrom": 12.333, "positions_angstrom": {"Mo": [[6.715, 6.45, 6.449], [6.587, 2.257, 11.495], [11.918, 4.705, 2.546], [3.788, 9.672, 6.071], [8.499, 4.714, 5.788], [3.154, 8.399, 8.706]], "Si": [[11.925, 7.776, 5.521], [8.532, 2.317, 4.458], [5.695, 12.205, 10.323], [12.167, 11.564, 11.931], [3.036, 1.091, 1.342], [8.586, 6.051, 8.318], [9.351, 2.997, 7.419], [3.474, 4.289, 4.207], [1.484, 4.626, 7.222], [4.834, 11.952, 5.725], [10.824, 3.635, 0.473], [8.232, 8.58, 11.477], [5.782, 7.388, 0.449], [1.484, 9.883, 6.952], [10.728, 5.623, 4.677], [1.596, 6.795, 1.985], [12.108, 0.692, 4.779], [5.437, 8.844, 7.836], [2.465, 3.929, 11.271], [8.475, 3.763, 0.015], [4.487, 8.593, 3.767], [9.154, 11.269, 8.715], [1.491, 0.245, 10.06], [8.791, 10.26, 6.396], [3.421, 1.37, 6.647], [8.088, 11.742, 1.514], [11.695, 10.031, 2.761], [2.862, 9.113, 11.089], [1.241, 7.362, 10.234]], "Ti": [[5.168, 1.724, 8.642], [11.14, 0.351, 9.699], [8.16, 7.433, 1.672], [10.879, 3.099, 5.168], [11.703, 2.285, 2.542], [1.119, 7.277, 7.583], [7.913, 11.196, 11.151], [2.192, 11.829, 5.267], [3.605, 8.95, 1.193], [11.803, 2.632, 8.022], [2.56, 11.373, 12.153], [6.888, 6.853, 3.975], [3.664, 1.438, 11.115], [0.467, 4.842, 9.558], [6.747, 5.079, 1.349], [10.404, 10.025, 10.572], [11.609, 10.515, 5.182], [2.975, 5.749, 8.989], [5.629, 6.464, 8.709], [7.074, 3.993, 8.257]], "Zr": [[1.238, 5.749, 4.668], [4.673, 3.256, 0.898], [7.357, 5.965, 10.88], [2.031, 3.789, 1.955], [0.588, 2.036, 11.914], [0.63, 8.913, 0.38], [2.267, 2.545, 8.824], [6.574, 11.367, 7.829], [11.238, 7.422, 2.773], [7.052, 12.183, 4.11], [4.177, 1.67, 3.886], [3.482, 11.424, 8.593], [11.069, 9.519, 7.709], [10.025, 0.278, 3.161], [6.443, 9.575, 1.9], [9.002, 9.783, 3.625], [0.367, 5.558, 12.203], [6.679, 1.85, 6.381], [6.248, 4.048, 4.141], [6.496, 9.335, 5.361], [4.343, 3.981, 6.779], [11.11, 5.339, 7.254], [10.82, 7.228, 9.778], [7.423, 2.068, 1.911], [0.917, 12.094, 2.356], [4.016, 6.885, 5.924], [3.454, 6.487, 11.813], [4.221, 6.28, 2.567], [4.961, 4.045, 10.211], [8.01, 8.695, 8.69], [9.865, 6.334, 0.144], [10.01, 3.978, 10.069], [9.853, 1.036, 12.314], [1.471, 2.677, 5.257], [9.155, 4.529, 2.789], [0.566, 0.127, 7.379], [0.766, 10.001, 9.671], [3.931, 11.13, 3.134], [9.913, 9.893, 0.836], [1.716, 8.874, 3.962], [5.464, 12.26, 0.725], [9.234, 7.603, 5.918], [5.5, 9.274, 10.688], [9.763, 0.436, 6.412], [8.2, 1.407, 9.307]]}}, "structure_relaxed_by_dft": {"cubic_cell_side_angstrom": 12.329, "positions_angstrom": {"Mo": [[6.703, 6.354, 6.372], [6.474, 2.275, 11.459], [11.926, 4.687, 2.524], [3.756, 9.705, 6.035], [8.481, 4.668, 5.794], [3.165, 8.373, 8.762]], "Si": [[11.892, 7.718, 5.497], [8.536, 2.3, 4.383], [5.651, 12.19, 10.309], [12.154, 11.578, 11.967], [2.996, 1.076, 1.362], [8.575, 6.108, 8.3], [9.382, 2.96, 7.45], [3.458, 4.243, 4.242], [1.56, 4.699, 7.216], [4.834, 11.979, 5.763], [10.83, 3.627, 0.455], [8.368, 8.52, 11.34], [5.721, 7.372, 0.522], [1.484, 9.899, 6.992], [10.705, 5.602, 4.642], [1.611, 6.776, 1.988], [12.073, 0.682, 4.813], [5.385, 8.919, 7.871], [2.467, 3.949, 11.283], [8.46, 3.736, 12.291], [4.431, 8.609, 3.798], [9.134, 11.278, 8.704], [1.504, 0.291, 10.054], [8.796, 10.237, 6.314], [3.428, 1.429, 6.664], [8.104, 11.686, 1.505], [11.682, 10.006, 2.77], [2.882, 9.091, 11.115], [1.212, 7.389, 10.252]], "Ti": [[5.165, 1.729, 8.61], [11.156, 0.339, 9.681], [8.149, 7.554, 1.568], [10.876, 3.078, 5.17], [11.755, 2.251, 2.584], [1.107, 7.336, 7.586], [7.908, 11.17, 11.104], [2.18, 11.941, 5.27], [3.596, 8.937, 1.228], [11.839, 2.623, 8.014], [2.571, 11.351, 12.161], [6.976, 6.793, 3.878], [3.678, 1.442, 11.117], [0.436, 4.858, 9.544], [6.748, 5.101, 1.38], [10.405, 10.078, 10.528], [11.529, 10.448, 5.198], [2.959, 5.733, 9.073], [5.652, 6.477, 8.663], [7.147, 3.987, 8.281]], "Zr": [[1.229, 5.718, 4.659], [4.695, 3.18, 0.941], [7.341, 5.993, 10.882], [2.084, 3.823, 1.93], [0.606, 2.054, 11.948], [0.646, 8.904, 0.398], [2.294, 2.587, 8.831], [6.586, 11.383, 7.826], [11.224, 7.405, 2.744], [7.042, 12.163, 4.097], [4.15, 1.651, 3.897], [3.467, 11.45, 8.557], [11.063, 9.536, 7.717], [10.013, 0.233, 3.175], [6.379, 9.591, 1.938], [8.968, 9.752, 3.545], [0.357, 5.587, 12.195], [6.741, 1.867, 6.399], [6.249, 3.979, 4.077], [6.479, 9.275, 5.367], [4.395, 4.059, 6.825], [11.149, 5.311, 7.213], [10.815, 7.264, 9.748], [7.439, 2.043, 1.867], [0.867, 12.085, 2.343], [3.96, 6.929, 6.004], [3.436, 6.48, 11.871], [4.211, 6.276, 2.666], [4.95, 4.046, 10.146], [7.994, 8.735, 8.637], [9.876, 6.298, 0.153], [10.055, 4.004, 10.058], [9.899, 1.011, 0.017], [1.416, 2.697, 5.335], [9.157, 4.486, 2.75], [0.561, 0.122, 7.388], [0.792, 10.042, 9.701], [3.87, 11.127, 3.177], [9.996, 9.858, 0.768], [1.692, 8.856, 4.025], [5.473, 12.235, 0.688], [9.206, 7.572, 5.893], [5.54, 9.261, 10.724], [9.736, 0.429, 6.403], [8.163, 1.407, 9.327]]}}, "run_times": ["tight r²SCAN relaxation in our DFT code, 6 runs (100 atoms): 35 to 124 s each on 16 vCPUs (AMD EPYC, Intel Xeon).", "r²SCAN relaxations in our DFT code at a strain of each sign, 26 runs (100 atoms): 68 to 209 s each on 16 vCPUs (AMD EPYC, Intel Xeon)."]}